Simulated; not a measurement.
{"material": "amorphous Ge₁₀Te₉₀", "family": "infrared chalcogenide glasses", "design": {"base": "Te", "second": "Ge", "second_percent": 10, "third": null, "third_percent": 0, "fourth": null, "fourth_percent": 0}, "nominal_atomic_percent": {"Ge": 10.0, "Te": 90.0}, "method": "One cell of this glass, which learned potentials quenched from the melt and DFT then relaxed. One cell's values scatter about the glass's. The melts were cooled under a load, which was chosen to bring six trial glasses near their measured densities. So fast a quench leaves more disorder than a real glass has, and the composition may really crystallise or unmix. VASP then calculated the cells in r²SCAN+rVV10 at one k-point, without spin. A learned potential proposes how the ions follow a strain or a field, and directions in which it slides are pinned. That can leave one cell's modulus a fifth too high. The moduli are Voigt's averages, an upper bound. Neighbours are counted within 0.4 Å of the sum of their covalent radii but not across four-membered rings, and their means are over the atoms. The mean bond length averages each kind of bond's median. The formation energy is from the elements' crystals and molecules, with no correction. The electrons' responses are plain r²SCAN's. The spectrum is of independent electrons on a finer mesh, with the empty bands raised by HSE06's shift. Tauc's line is fitted where α is 100,000 to 400,000 per cm. The index is at 1550 nm, from that spectrum alone. The index leaves out the defects' absorption, below the Tauc gap or under 0.25 eV in r²SCAN. A nearly gapless cell's index can be a fifth from the others'.", "check_against_measurements": {"summary": "Against measurements on chalcogenide films and glasses, this method's mean error, and its root-mean-square error in a change, were: density 3% low and 4% (32 cases, and 1 with no value); Young's modulus 14% low and 20% (32 cases); index 7% high and 11% (18 cases); dielectric constant κ 4% high and 24% (8 cases, and 2 with no value); Tauc gap 22% low and 29% (27 cases). Over amorphous materials of all sorts, they were 1% high and 2% for 50 bond lengths, and 1% high and 13% for 53 coordination numbers. Between like materials the Tauc gap did no better than predicting no change. There were too few cases to judge dielectric constant κ. No formation energy or thermal conductivity was compared.", "properties": {"density": {"bar": "met", "least_change_taken_as_resolved": "10%"}, "Young's modulus": {"bar": "missed, with an error in a change of 20%, against a bar of 13% and 44% for predicting no change", "least_change_taken_as_resolved": "22%"}, "refractive index": {"bar": "missed, with an error in a change of 11%, against a bar of 3.5% and 22% for predicting no change", "least_change_taken_as_resolved": "13%"}, "mean bond length": {"bar": "missed, with an error in a change of 2.7% among films, against a bar of 2% and 22% for predicting no change", "least_change_taken_as_resolved": "4%"}, "mean coordination number": {"bar": "missed, with an error in a change of 13% (15% among films), against a bar of 10% and 69% for predicting no change", "least_change_taken_as_resolved": "17%"}}, "failed": {"Tauc gap, between like materials": "an error in a change of 29%, against a bar of 9% and 24% for predicting no change"}}, "atoms_in_the_cell": {"Ge": 10, "Te": 90}, "density_g_per_cm3": 5.575, "youngs_modulus_gpa": 18.296, "mean_coordination": 2.32, "mean_bond_length_angstrom": 2.783, "formation_energy_ev_per_atom": 0.113, "refractive_index": 4.889, "tauc_gap_ev": 0.502, "bulk_modulus_gpa": 15.021, "shear_modulus_gpa": 7.053, "hse06_gap_between_levels_at_gamma_ev": 0.286, "failures": ["It gave no response to a field. Its gap in r²SCAN is under 0.25 eV, which is too narrow for a finite field."], "structure_from_the_learned_potential": {"cubic_cell_side_angstrom": 15.145, "positions_angstrom": {"Ge": [[6.7, 10.446, 3.574], [11.339, 7.225, 2.395], [13.303, 3.685, 7.805], [10.685, 11.288, 3.173], [12.044, 14.692, 1.557], [8.245, 0.362, 14.384], [7.278, 11.653, 12.853], [2.514, 0.234, 10.519], [12.726, 5.058, 12.576], [5.315, 13.099, 12.555]], "Te": [[4.747, 9.105, 9.299], [10.417, 5.683, 11.541], [10.224, 2.634, 11.305], [8.625, 3.86, 4.578], [13.627, 10.755, 6.115], [4.373, 1.823, 13.412], [7.334, 3.22, 1.319], [3.821, 3.457, 8.268], [5.287, 11.812, 9.384], [1.592, 9.67, 6.578], [12.238, 13.239, 14.455], [3.068, 12.36, 11.455], [10.899, 10.937, 6.474], [5.932, 5.86, 13.955], [5.431, 0.857, 0.738], [1.631, 12.672, 7.279], [10.943, 5.949, 6.054], [7.951, 0.345, 8.097], [10.984, 2.453, 7.966], [1.519, 13.393, 13.683], [14.505, 8.88, 4.063], [4.174, 12.613, 6.007], [9.196, 12.292, 11.231], [4.207, 0.339, 6.022], [0.889, 6.088, 6.311], [0.243, 0.127, 12.074], [12.934, 6.28, 8.092], [1.836, 4.272, 1.546], [14.895, 3.07, 9.782], [2.698, 5.991, 8.484], [13.213, 6.557, 14.622], [10.553, 14.755, 12.792], [8.135, 10.17, 9.582], [6.413, 1.515, 4.723], [4.764, 13.209, 15.131], [2.962, 2.941, 10.892], [13.512, 0.547, 5.339], [10.728, 8.477, 12.024], [14.684, 5.645, 10.855], [8.351, 3.108, 13.836], [1.422, 0.389, 8.106], [1.022, 14.086, 4.115], [7.331, 3.289, 10.309], [1.72, 9.222, 9.479], [9.656, 0.509, 1.751], [9.537, 7.901, 4.14], [10.894, 1.953, 5.176], [6.422, 0.204, 11.846], [4.443, 9.241, 3.263], [11.289, 3.368, 2.358], [0.963, 15.145, 1.514], [1.144, 8.22, 1.717], [7.785, 12.825, 7.013], [1.591, 9.028, 12.569], [4.491, 3.892, 4.692], [13.729, 1.569, 1.525], [7.62, 12.504, 0.156], [6.323, 13.064, 3.39], [2.729, 11.865, 3.299], [4.549, 9.766, 14.652], [1.78, 6.311, 13.356], [10.329, 6.401, 0.143], [12.67, 9.502, 2.036], [7.364, 6.059, 1.424], [13.75, 8.743, 12.246], [10.41, 11.279, 0.296], [1.365, 10.835, 0.945], [12.764, 12.987, 3.369], [10.741, 9.199, 9.295], [8.253, 9.249, 1.816], [8.771, 6.439, 7.807], [8.775, 13.688, 4.491], [4.466, 9.188, 6.274], [13.959, 9.942, 9.6], [6.725, 9.118, 12.989], [14.332, 12.668, 10.719], [6.992, 5.998, 10.503], [4.326, 6.102, 11.461], [5.285, 0.215, 8.801], [14.694, 3.058, 5.658], [3.812, 6.999, 0.289], [2.69, 6.168, 4.238], [2.605, 2.243, 3.302], [7.427, 9.849, 5.994], [12.971, 5.41, 3.367], [13.676, 14.033, 8.311], [7.472, 4.071, 7.094], [10.99, 13.363, 7.958], [12.511, 2.553, 13.069], [1.71, 2.869, 14.277]]}}, "structure_relaxed_by_dft": {"cubic_cell_side_angstrom": 15.378, "positions_angstrom": {"Ge": [[6.628, 10.534, 3.467], [11.643, 7.542, 2.543], [13.495, 3.879, 8.063], [10.792, 11.636, 3.521], [12.226, 14.885, 1.433], [8.512, 0.312, 14.47], [7.458, 11.765, 13.038], [2.708, 15.261, 10.328], [13.044, 5.04, 12.768], [5.487, 13.217, 12.744]], "Te": [[4.771, 9.119, 9.043], [10.725, 5.605, 11.694], [10.879, 2.511, 11.194], [8.599, 4.249, 5.054], [13.757, 10.53, 6.641], [4.438, 1.716, 13.471], [7.25, 2.967, 1.543], [4.261, 3.57, 8.674], [5.607, 11.735, 9.481], [1.351, 9.105, 6.965], [12.351, 13.232, 14.712], [3.313, 12.212, 11.7], [11.108, 11.291, 6.581], [5.969, 5.747, 14.706], [5.401, 0.644, 0.679], [1.31, 13.141, 7.099], [11.152, 6.367, 6.359], [8.247, 0.174, 8.042], [11.256, 2.546, 8.3], [1.555, 13.338, 13.641], [14.838, 9.19, 4.012], [3.99, 12.889, 6.113], [9.403, 12.372, 11.393], [4.492, 0.209, 5.841], [0.907, 6.269, 6.636], [0.529, 0.014, 12.031], [13.135, 6.47, 8.364], [1.752, 4.43, 1.487], [15.242, 3.268, 9.915], [3.06, 6.043, 9.229], [13.563, 6.376, 14.965], [10.886, 14.889, 13.016], [8.25, 10.334, 9.809], [6.835, 2.221, 4.304], [4.854, 13.32, 15.322], [3.008, 2.53, 10.965], [13.683, 0.848, 5.205], [10.841, 8.425, 12.044], [15.026, 5.775, 11.109], [8.586, 3.128, 13.97], [1.361, 0.366, 8.017], [1.113, 14.484, 3.894], [7.518, 3.344, 11.322], [1.6, 9.362, 9.78], [9.915, 0.695, 1.509], [9.592, 8.146, 4.092], [11.167, 2.161, 5.087], [6.355, 0.112, 11.893], [4.359, 9.459, 2.943], [11.498, 3.785, 2.814], [1.052, 0.159, 1.278], [0.936, 8.477, 1.598], [7.78, 12.94, 6.993], [1.492, 9.145, 12.989], [4.348, 4.336, 4.574], [13.994, 1.447, 1.188], [7.743, 12.551, 0.143], [6.436, 13.161, 3.265], [2.68, 12.112, 3.194], [4.353, 9.854, 14.455], [1.734, 6.251, 13.651], [10.839, 6.418, 0.309], [12.85, 9.88, 2.176], [7.298, 5.807, 1.78], [14.021, 8.938, 12.628], [10.46, 11.36, 0.553], [1.313, 11.112, 0.861], [12.849, 13.41, 3.492], [10.916, 9.198, 9.376], [8.336, 9.297, 1.812], [9.044, 6.919, 8.182], [8.817, 13.776, 4.475], [4.358, 9.272, 6.216], [14.137, 10.041, 9.942], [6.628, 9.272, 12.99], [14.639, 12.894, 10.87], [7.108, 6.029, 10.852], [4.474, 6.279, 11.712], [5.505, 0.475, 8.427], [14.794, 3.382, 5.804], [3.661, 7.025, 0.34], [2.395, 6.358, 4.322], [2.689, 2.469, 3.278], [7.22, 9.865, 5.915], [13.259, 5.844, 3.768], [13.679, 14.204, 8.586], [7.342, 4.642, 7.529], [11.017, 13.512, 8.381], [12.937, 2.457, 13.103], [1.799, 3.124, 14.406]]}}, "run_times": ["melt and quench on a learned NEP in LAMMPS, and an anneal on PET-MAD-S 1.6, 6 runs (100 atoms): 616 to 1,425 s each on 4 vCPUs (AMD EPYC, Intel Xeon).", "r²SCAN+rVV10 relaxation in VASP, 6 runs (100 atoms): 1,352 to 3,198 s each on 16 vCPUs (AMD EPYC, Intel Xeon).", "r²SCAN response to a field in VASP, with no result, 3 runs: 100 to 7,108 s each on 16 vCPUs (AMD EPYC, Intel Xeon).", "r²SCAN+rVV10 elastic constants in VASP, 6 runs (100 atoms): 782 to 2,714 s each on 16 vCPUs (AMD EPYC, Intel Xeon).", "HSE06 levels in VASP, 4 runs (100 atoms): 193 to 325 s each on 16 vCPUs (Intel Xeon).", "r²SCAN optical spectrum in VASP, 4 runs (100 atoms): 518 to 655 s each on 16 vCPUs (AMD EPYC, Intel Xeon).", "r²SCAN response to a field in VASP (100 atoms): 5,855 s on 16 vCPUs (Intel Xeon)."]}